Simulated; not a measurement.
{"formula": "Ca2MgZn3In4", "space_group": "P-4m2", "property": "orbital make-up of the electronic states", "method": {"name": "r²SCAN, with Löwdin's projections of the states", "program": "our DFT code", "known_error": "In our tests on 61 crystals, our DFT code and VASP agreed within 0.05 eV on a centre and 1 point on a share nine times in ten, but another choice of orbitals often changes a share by 10 to 60% of itself, and typically moves a centre by 0.1 eV, or by 0.3 for an early metal's d and 0.7 for a metal's p."}, "notes": ["Our DFT code projects the states on free atoms' orbitals, made orthogonal by Löwdin's method, and our own script averages over energy, so counts and shares are approximate.", "A shell's centre is the mean energy of the middle 80% of its filled states, over all its element's atoms, and its marks are the means around their 10% and 90% points. Its count includes its share of the bonds, so a formally empty shell has one too.", "In our tests against measurement (in arXiv:1505.05245 and arXiv:2007.11150), r²SCAN put the d states of Zn and Cd 1.6 to 3.2 eV too high.", "Energies are from the Fermi level, and states are counted down to −17 eV. A shell may have gaps between its marks, so its centre is a mean and needn't be a level. Weight in a distant band can pull a mark far out, and the centre too.", "Densities of states are of both spins, and are converged to about 5%, except beside narrow peaks and in dips. Those at the Fermi level are averaged over about 0.1 eV, so beside a steep edge they take in its tail.", "The rest of the states lies in shells that aren't named, such as most elements' outer s, or in no orbital, as between the atoms. Most metals' empty p shells aren't projected on, so their neighbours' counts and shares take in part of that weight.", "The empty d shell of Ca is projected on for the shares, and not for the counts.", "The d shell of Ca is wide enough to take in part of the neighbours' states, so its weight at the Fermi level can be too high.", "These states are calculated without spin–orbit coupling, which would split In 5p."], "structure": {"cell": {"a": 4.362, "c": 12.234}, "sites": [["Ca", "2g", 0, 0.5, 0.2612], ["Mg", "1a", 0, 0, 0], ["Zn", "1b", 0.5, 0.5, 0], ["Zn", "2g", 0, 0.5, 0.6411], ["In", "1c", 0.5, 0.5, 0.5], ["In", "1d", 0, 0, 0.5], ["In", "2g", 0, 0.5, 0.8536]], "relaxed_in": "r²SCAN", "starting_structure": "a calculated one from the Alexandria database"}, "values": {"filled_shells": {"Zn 3d": {"electrons_per_atom": 10.0, "centre_eV": -7.49, "lower_mark_eV": -7.7, "upper_mark_eV": -7.2}, "In 5s": {"electrons_per_atom": 1.4, "centre_eV": -5.67, "lower_mark_eV": -8.4, "upper_mark_eV": -2.1}, "In 5p": {"electrons_per_atom": 3.1, "centre_eV": -2.34, "lower_mark_eV": -6.3, "upper_mark_eV": -0.4}}, "states_at_the_fermi_level_per_eV_per_atom": 0.38, "mean_states_per_eV_per_atom_in_ranges_from_the_fermi_level": {"−1.5 to 0 eV": 0.46, "−0.3 to 0 eV": 0.41, "0 to 0.3 eV": 0.33, "0 to 1.5 eV": 0.28}, "shares_at_the_fermi_level_percent": {"In 5p": 61, "Ca 3d": 19, "In 5s": 5, "Zn 3d": 1, "the rest": 15}, "states_at_the_fermi_level_per_eV_per_atom_of_its_element": {"Ca 3d": 0.36, "Zn 3d": 0.01, "In 5s": 0.044, "In 5p": 0.59}}, "ground_state": {"method": "r²SCAN", "program": "our DFT code", "energy_above_hull_meV_per_atom": 88, "magnetic_order": "none"}, "notes_on_the_results": {"notes": ["Within 1.5 eV of the Fermi level the density of states, per eV and atom and averaged over about 0.1 eV, is highest (0.55) at the upper end of that range. Within 1.5 eV of the Fermi level it is lowest (0.18) at +0.70 eV."]}, "run_times": {"this_property": ["Our DFT code, r²SCAN single point with density of states, 2 runs (10 atoms, 192 k-points, 1,350-point k-mesh for the density of states): 25 to 28 s each on 16 vCPUs (AMD EPYC).", "Of these, the runs added for the analysis of the shells (methods run: r²SCAN) used 6.7 vCPU-minutes.", "Of these, the runs added for the analysis of the Fermi level (methods run: r²SCAN) used 7.5 vCPU-minutes.", "A calculation may also rest on runs that weren't added for it."]}}